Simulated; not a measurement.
{"material": "amorphous C₄₆Si₃₅B₁₁N₈ at 2.866 g/cm³", "nominal_atomic_percent": {"B": 11.0, "C": 46.0, "N": 8.0, "Si": 35.0}, "how_its_cells_were_made": "Learned potentials (NEPs) cooled 6 melts of about 100 atoms (starting temperature 3700 to 4600 K) at 9.2 to 32 K/ps, at the stated density. Of several coolings of each, the amorphous one of lowest energy was annealed by the learned potential PET-MAD. The amorphous ones were 5 from NEP89 and 1 from the NEP fitted to PBEsol. VASP, in r²SCAN+rVV10 without spin, then relaxed each glass's atoms at 0 K. Springs hindered gas molecules from forming while it was hot. The density is an input. So fast a quench leaves far more dangling bonds than a real film has, and the composition may really crystallise or unmix.", "cell": "Number 4 of 6. One cell's values scatter about the glass's.", "atoms_in_the_cell": {"B": 12, "C": 47, "N": 8, "Si": 36}, "structure": {"method": "A learned potential's quench, last relaxed in r²SCAN+rVV10 by our DFT code.", "cubic_cell_side_angstrom": 10.174, "positions_angstrom": {"B": [[3.86, 3.34, 0.69], [5.22, 6.85, 0.02], [5.52, 8.43, 8.04], [3.2, 1.75, 4.6], [8.86, 8.98, 0.64], [4.34, 7.68, 5.4], [1.49, 1.42, 8.88], [7.85, 0.56, 4.89], [6.67, 9.27, 1.65], [3.51, 3.99, 3.94], [0.43, 0.8, 1.11], [0.9, 9.05, 9.42]], "C": [[1.94, 0.82, 5.06], [2.6, 9.58, 2.51], [3.01, 2.63, 3.29], [4.91, 3.07, 9.66], [9.24, 0.95, 5.46], [1.16, 10.13, 8.19], [1.94, 7.91, 4.86], [0.19, 1.37, 2.6], [4.49, 9.28, 5.16], [7.99, 8.45, 1.94], [6.56, 4.1, 6.75], [6.71, 9.88, 0.27], [2.91, 4.58, 0.12], [3.72, 2.28, 1.89], [5.59, 0.63, 0.0], [2.8, 7.57, 6.09], [4.14, 1.92, 5.92], [5.89, 5.86, 1.15], [8.49, 8.8, 3.28], [4.17, 9.33, 8.09], [4.08, 7.83, 0.53], [4.32, 7.18, 3.61], [5.06, 4.18, 4.13], [9.06, 1.76, 2.2], [2.51, 5.08, 4.55], [0.22, 9.43, 0.63], [6.89, 1.8, 8.51], [6.54, 9.3, 7.2], [1.51, 6.82, 1.98], [5.74, 7.0, 8.68], [5.5, 9.79, 2.44], [1.31, 1.73, 0.23], [7.04, 5.56, 6.47], [1.99, 2.69, 8.0], [5.77, 1.8, 9.32], [1.56, 7.65, 9.0], [9.76, 6.02, 4.26], [6.7, 2.77, 1.86], [7.58, 9.05, 4.4], [8.91, 6.72, 8.92], [7.88, 9.59, 9.8], [4.02, 4.92, 7.12], [9.59, 8.23, 6.52], [6.62, 1.3, 4.52], [0.89, 5.42, 6.93], [9.92, 8.92, 3.5], [8.01, 2.25, 1.81]], "N": [[7.51, 4.5, 9.35], [0.8, 4.09, 2.11], [7.07, 6.14, 3.51], [0.5, 3.26, 4.83], [8.04, 3.7, 4.5], [0.14, 4.23, 9.56], [8.89, 5.65, 1.44], [9.2, 3.24, 7.22]], "Si": [[1.29, 3.64, 0.52], [2.58, 6.65, 3.59], [1.01, 8.62, 2.11], [2.76, 0.79, 1.16], [0.11, 5.64, 2.44], [0.11, 6.97, 7.84], [4.97, 3.68, 6.02], [0.13, 7.73, 4.87], [5.43, 5.79, 3.19], [2.44, 1.68, 6.58], [7.76, 0.19, 8.19], [2.63, 5.75, 6.35], [9.15, 2.79, 5.51], [0.48, 3.89, 7.89], [2.48, 6.64, 0.32], [1.14, 2.87, 3.23], [2.81, 9.51, 4.39], [7.59, 3.34, 7.92], [5.37, 1.36, 1.73], [9.76, 10.11, 7.06], [9.03, 5.28, 9.95], [6.57, 3.0, 3.84], [7.52, 6.56, 1.91], [7.36, 6.14, 8.28], [6.26, 4.14, 0.45], [8.0, 5.42, 4.75], [2.51, 8.61, 7.68], [0.76, 4.91, 5.12], [4.08, 9.62, 9.89], [3.55, 3.93, 8.63], [4.91, 0.11, 6.63], [4.17, 8.49, 2.27], [0.26, 0.45, 4.19], [5.91, 9.85, 4.16], [5.29, 6.35, 6.82], [7.79, 8.49, 6.1]]}}, "density": {"method": "It's an input.", "g_per_cm3": 2.87}, "pressure": {"method": "The static pressure at that density, in r²SCAN+rVV10 by our DFT code.", "known_error": "It was within 1.5 GPa of VASP's in 19 films. It depends on the quench, and isn't a prediction of a deposited film's stress.", "gpa": -0.4}, "thermal_conductivity": {"method": "Calculated by the harmonic theory of Allen and Feldman, in r²SCAN+rVV10 without spin, by our plane-wave PAW DFT code. That relaxed the cell's atoms again at its volume, to 0.003 eV/Å, and found its force constants by perturbation theory, at 500 eV and the k-point (¼, ¼, ¼). They were interpolated to 4×4×4 wavevectors. The long-ranged forces of the Born charges are left out in this cell, where the filled and empty levels at that k-point, which may be a defect's, lie within 0.5 eV, and the levels there are smeared by 0.05 eV. A mode's diffusivity sums its couplings to the others by the heat flux, and we gave that sum's delta function a Gaussian's standard deviation of 1.9 meV, which is four spacings of the lower half of the modes. The modes have Bose–Einstein statistics, and the structure is frozen at every temperature. Anharmonicity, the long free paths of sound waves, any electrons' heat and a film's interfaces are left out.", "known_error": "It failed its check, and can read far too low. For 17 films of silicon nitride, silicon and carbon at room temperature, it gave a median 0.7 of the measured value, and 0.4 to 1.0 for eight in ten. It told them apart no better than one constant does. Hydrogenated silicon came out at a third of the measured value, and a bulk diamond-like carbon at under a tenth. Three carbon films read 0.8 to 1.5 at room temperature, and 0.4 to 0.9 at 100 K.", "cautions": ["Some of these results are doubtful; see the notes after them."], "at_300_k_w_per_m_k": 1.39, "along_x_y_and_z_at_300_k_w_per_m_k": [1.51, 1.21, 1.46], "by_temperature_w_per_m_k": {"100 K": 0.519, "150 K": 0.848, "200 K": 1.09, "250 K": 1.27, "300 K": 1.39, "400 K": 1.55, "500 K": 1.64, "600 K": 1.7}, "notes_on_the_results": {"cautions": ["In this cell, halving or doubling the Gaussian changes the value at 300 K by 12%.", "In this cell, halving or doubling the Gaussian changes the value at 100 K by 27%."]}}, "run_times": ["r²SCAN+rVV10 relaxation, perturbation theory and Allen–Feldman sums in our DFT code (103 atoms): 460 s on 16 vCPUs (AMD EPYC)."]}